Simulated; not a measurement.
{"formula": "Zr2FeAu", "space_group": "P4/mmm", "property": "optical response and colour of a metal", "method": {"name": "r²SCAN", "program": "dft", "known_error": "In our tests on 21 metals, its reflectance near 633 nm missed the measured one by 4 percentage points in the median, but by 19 to 28 in copper, TiN and AuAl₂, and in an earlier test by 38 in VN."}, "notes": ["The spectrum is that of independent particles, without local fields or spin–orbit coupling. The free electrons' damping isn't calculated, but taken as 0.1 eV. The transitions between bands are smeared by 0.1 eV, and their lifetimes, which would smooth peaks and dips, are left out.", "A reflectance is a flat surface's at normal incidence, and the colour is that of its mirror reflection in daylight. They and ε are means over polarisations. The film is free-standing and has that mean ε, and the sunlight is AM1.5G. The sphere is far smaller than the wavelength, and a value for a range is a mean over photon energy.", "r²SCAN puts the filled d bands of Au too high, so any transitions from them begin too low, in a true metal by some tenths of an eV. These are the figures of the magnetic order that is given, and can change much with that order. The plasma energy and colour can be far off if the moments are false.", "The lowest plasmon is taken as the first energy at which ε₁ rises through zero with an ε₂ under 2, or under 5 if that zero is sharp. The strongest peak of energy loss can lie far higher. Over 8 eV ε₁ often grazes zero, so the plasmon can be many eV wide, and another zero could have counted. Its energy hasn't been tested against measurement.", "The remaining notes are on the crystal's structure and ground state.", "r²SCAN puts the magnetic metals Cr, Fe and Co too low in energy beside many of their compounds, so one that has been made can seem unstable, most of all where that element is among its competing phases.", "r²SCAN can give a metal moments that are too large, or that the real one lacks, and can choose the wrong order."], "structure": {"cell": {"a": 3.289, "c": 6.801}, "sites": [["Zr", "2g", 0, 0, 0.2279], ["Fe", "1c", 0.5, 0.5, 0], ["Au", "1d", 0.5, 0.5, 0.5]], "relaxed_in": "r²SCAN", "starting_structure": "a calculated one from the Alexandria database"}, "values": {"unscreened_plasma_energy_of_free_electrons_eV": 4.29, "least_unscreened_plasma_energy_over_polarisations_eV": 2.91, "polarisation_of_plasmon_and_onset": "across c", "lowest_plasmon_eV": 13.29, "interband_onset_eV": null, "reflectance_percent": {"450 nm": 46, "550 nm": 48, "633 nm": 48, "650 nm": 48}, "permittivity_at_633_nm": {"ε1": 1.3, "ε2": 16}, "interband_ε2": {"0.5 eV": 79, "0.75 eV": 55, "1 eV": 31, "1.25 eV": 26, "1.5 eV": 19, "2 eV": 16, "3 eV": 12, "5 eV": 9.2}, "colour_CIELAB": {"L*": 75, "a*": 0, "b*": 2, "C*": 2}, "sunlight_absorbed_by_an_opaque_piece_percent": 42, "daylight_through_a_10_nm_film_percent": 28, "width_of_hyperbolic_range_eV": 0.0, "absorption_of_a_small_sphere_in_water_um2_per_um3": {"400 to 700 nm": 17, "700 to 1350 nm": 6.4}, "mean_interband_ε2_from_800_to_2500_nm": 39}, "ground_state": {"method": "r²SCAN", "program": "dft", "energy_above_hull_meV_per_atom": 74, "magnetic_order": "antiferromagnetic"}, "notes_on_the_results": {"notes": ["The free electrons' plasma energy is 4.29 eV (4.8 across c and 2.9 along c). The plasmon is given for light polarised across c, where the crystal conducts best. That polarisation's ε₁ first rises through zero at 1.87 eV, but with an ε₂ of 15 that is too damped to count as a plasmon. The lowest zero that is sharp, or has little loss, is the plasmon at 13.29 eV.", "Up to 8 eV, the mean ε₂ of the transitions between bands has a local peak of 13 at 3.9 eV. For light polarised across c, the ε₂ of the transitions between bands is already over 1 at 0.3 eV, the lowest energy that is looked at, so no onset is given. A clear window, in which it stays under 1 just above the plasmon, is looked for only where the plasmon lies under 5 eV.", "The absorption of a small sphere of it in water has no strong, clear peak between 0.5 and 5 eV, but rises to 54 μm² per μm³ by 5 eV. The sphere's plasmon needs ε₁ near −3.5 and a small ε₂.", "From 2.51 eV to 3.11 eV, ε₁ is negative for one polarisation and positive for another, and that is the widest of several such stretches. But to count as hyperbolic it has to be larger in size than ε₂ in both, and no such range is 0.05 eV wide. Within that stretch it comes nearest at 2.64 eV, where ε is −0.78 + 14i across c and 1.8 + 14i along c."]}, "run_times": {"this_property": ["r²SCAN single point with independent-particle optics (8 atoms, 676 k-points, 338-point k-mesh for the optics, 135 bands, k·p interpolation between the k-points, spin-polarised): 2.7 min on 4 vCPUs (AMD EPYC)."]}}